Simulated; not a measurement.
{"formula": "CsAu", "space_group": "Pm-3m", "property": "relaxed structure and ground state", "method": {"name": "PBEsol", "program": "VASP 6.6.1", "in_general": "The crystal is relaxed with density functional theory in VASP, a plane-wave PAW code, using PBEsol, a GGA functional, with spin. DFT starts from a learned potential's guess (PET-MAD or PET-OMat) where that lies near the starting structure, and from the starting structure too where the guess goes far. A few collinear magnetic orders are tried wherever a moment survives, and the relaxation keeps the starting symmetry unless such an order lowers it. All this is at 0 K, for perfectly ordered crystals, without zero-point energy, spin–orbit coupling, a Hubbard U or long-range dispersion forces. VASP gives the energies, forces and stresses, and our own optimiser moves the atoms and the cell, with the stress corrected for the finite cutoff."}, "values": {"volume_Å3_per_atom": 36.09, "density_g_per_cm3": 7.59, "formation_energy_eV_per_atom": -0.183, "band_gap_eV": 0.79, "least_direct_gap_eV": 1.34, "magnetic_order": "none"}, "structure": {"cell": {"a": 4.164}, "sites": [["Cs", "1a", 0, 0, 0], ["Au", "1b", 0.5, 0.5, 0.5]], "relaxed_in": "PBEsol", "starting_structure": "a measured one from the Crystallography Open Database", "before_relaxation": {"space_group": "Pm-3m", "cell": {"a": 4.258}, "sites": [["Cs", "1a", 0, 0, 0], ["Au", "1b", 0.5, 0.5, 0.5]]}}, "measured": ["Measured at 293 K: a = 4.258 Å (Zachwieja, Zeitschrift für anorganische und allgemeine Chemie 619, 1095, 1993; COD 1517937). The relaxed volume is 6.5% smaller."], "notes_on_the_results": {"notes": ["Relaxed CsAu: space group Pm-3m, 2 atoms in the primitive cell, 36.09 Å³ per atom, 7.59 g/cm³", "Neighbours: Cs has 8 Au at 3.61 Å and 6 Cs at 4.16 Å. Au has 8 Cs at 3.61 Å [cube].", "Formation energy: −0.183 eV per atom, from bcc Cs (space group Im-3m) and fcc Au (space group Fm-3m).", "Magnetism: no moments survive from a start with parallel spins.", "Band gap (PBEsol): 0.79 eV, indirect, from R to X. The least direct gap is 1.34 eV, at R."]}, "run_times": {"this_calculation": ["VASP, PBEsol single point (2 atoms, 54 k-points, spin-polarised, light settings): 20 s on 16 vCPUs (AMD EPYC).", "The learned potential PET-OMat, finite-difference Hessian to precondition DFT's relaxation, 2 runs (2 atoms): 10 to 12 s each on 4 vCPUs (AMD EPYC).", "VASP, PBEsol relaxation, 2 runs (2 atoms): 25 s (256 k-points, 3 steps) and 33 s (54 k-points, 4 steps) on 16 vCPUs (AMD EPYC).", "VASP, PBEsol single point with band energies (2 atoms, 256 k-points, bands at 90 k-points): 20 s on 16 vCPUs (AMD EPYC).", "Together these used 28 vCPU-minutes."]}}